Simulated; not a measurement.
{"formula": "AlCrTaO6", "space_group": "P4_2nm", "property": "surface energy and band edges", "of": {"face": "(1 0 0)", "termination": "3 O, with AlCrTa at 0.90 Å beneath it as cut"}, "method": {"name": "r²SCAN on a slab, with HSE06 for the band edges that are marked so", "program": "dft", "known_error": "Magnets with a gap are untested, and on ten faces of other crystals ionisation energies were on average 0.8 eV too low in r²SCAN and 0.4 eV off in HSE06, and up to 1.7 and 1.1 too low."}, "notes": ["The slab was started in the crystal's magnetic order, and no other was tried at the face.", "The band edges given are the crystal's own.", "The surface stress is rough: in our test on one face of a metal, it went from 0.8 to 1.9 N/m with the mesh and the thickness.", "The moments are sizes, for each element's outermost atoms, however deep those lie. Each is within a sphere whose radius is about 0.4 of its atom's shortest bond, so a change in that bond at the face changes the value by that alone.", "The cut breaks 5.0 Al–O (1.90 Å), 5.0 Cr–O (1.90 Å) and 5.0 Ta–O (1.98 Å) bonds per nm², for the two new faces together.", "The slab's atoms weren't shaken in DFT, so any distortion that orders the orbitals at the face may have been missed. In our tests with a U on six faces whose ions have a choice of orbitals, shaking lowered two surface energies, by 12 and 23%.", "The slab is bare and stoichiometric. A learned potential (PET-OMat) chose its cut and starting positions, from which r²SCAN relaxed it, with its middle held. A reconstruction may have been missed.", "The values leave out spin–orbit coupling.", "The remaining notes are on the crystal's structure and ground state.", "r²SCAN can choose the wrong magnetic order, or give one to a crystal that really has none."], "caution": "Some of these results are doubtful; see the notes after them.", "values": {"surface_energy_J_per_m2": 1.17, "ionisation_energy_eV": 6.68, "electron_affinity_eV": 6.47, "ionisation_energy_hse06_eV": 7.48, "electron_affinity_hse06_eV": 5.78, "work_function_eV": 6.57, "gap_at_face_eV": 0.0, "tensile_surface_stress_averaged_over_directions_N_per_m": -1.0, "outer_atoms_move_out_from_slab_middle_A": {"O": {"least": 0.03, "greatest": 0.42}}, "moment_within_spheres_of_topmost_atoms_μB": {"Cr": 0.82}, "their_moment_within_spheres_in_the_crystal_μB": {"Cr": 1.73}}, "structure": {"cell": {"a": 4.516, "c": 8.828}, "sites": [["Al", "2a", 0, 0, 0], ["Cr", "2a", 0, 0, 0.331], ["Ta", "2a", 0, 0, 0.6618], ["O", "4c", 0.1904, 0.1904, 0.1652], ["O", "4c", 0.2021, 0.2021, 0.8368], ["O", "4c", 0.2028, 0.2028, 0.4968]], "relaxed_in": "r²SCAN", "starting_structure": "a calculated one from the Alexandria database", "slab": {"atoms": 90, "thickness_A": 22.6, "surface_cell": {"a": 4.52, "b": 8.83, "gamma": 90.0}}}, "ground_state": {"method": "r²SCAN", "program": "dft", "energy_above_hull_meV_per_atom": 63, "magnetic_order": "ferromagnetic"}, "notes_on_the_results": {"notes": ["The slab has no gap. That may be because its faces have states of their own, but also because its d or f electrons have filled other orbitals than in the crystal, so all its values are doubtful.", "HSE06 was run on a mesh that is coarse for a slab with no gap, so its band edges are less sure.", "In r²SCAN+U (U = 1 eV on Cr) the crystal has a gap of 0.41 eV. Here it's relaxed and cut without the U, which our slabs keep only for closed shells, or for magnets with a clear gap. The slab's d or f electrons may still have settled in other orbitals than the crystal's, which isn't checked directly.", "The remaining notes are on the crystal's structure and ground state.", "The gap depends on the magnetic order: on the k-points of the final runs in r²SCAN, an order with opposed spins at +4.9 meV per Cr has a gap about 0.3 eV wider than the given order's.", "Without a U, the gap in r²SCAN of a compound with moments on an open d shell can be several times too narrow."]}, "run_times": {"this_property": ["The learned potential PET-OMat, first guess at the structure, which DFT may not use (18 atoms): 12 s on 4 vCPUs (AMD EPYC).", "The learned potential PET-OMat, screening and relaxations of candidate slabs, 4 runs: from 49 s (at most 96 atoms, 1 face) to 3.3 min (at most 96 atoms, 10 faces) on 16 vCPUs, summing to 8.2 min.", "r²SCAN relaxation in a fixed cell, 8 runs (spin-polarised, cell with vacuum): from 99 s (54 atoms, 15 k-points, 6 steps) to 17 min (90 atoms, 32 k-points, 8 steps) on 16 vCPUs (Intel Xeon), summing to 56 min.", "r²SCAN single point, 13 runs (spin-polarised): from 49 s (72 atoms, 6 k-points, cell with vacuum) to 22 min (90 atoms, 84 k-points, cell with vacuum) on 16 vCPUs (Intel Xeon), summing to 79 min.", "r²SCAN single point, 3 runs (18 atoms, spin-polarised): from 68 s (224 k-points) to 2.2 min (220 k-points) on 4 vCPUs (Intel Xeon), summing to 5.3 min.", "r²SCAN single point with band energies (108 atoms, 20 k-points, bands at 16 k-points, spin-polarised, cell with vacuum): 5.5 min on 16 vCPUs (Intel Xeon).", "r²SCAN single point with band energies, 2 runs (18 atoms, bands at 1 k-point, spin-polarised): 25 s (75 k-points) and 37 s (128 k-points) on 4 vCPUs (Intel Xeon).", "HSE06 single point with band energies (18 atoms, 75 k-points, bands at 5 k-points, spin-polarised): 78 s on 16 vCPUs (Intel Xeon).", "HSE06 single point, 3 runs (spin-polarised, cell with vacuum): from 7.2 min (72 atoms, 6 k-points) to 13 min (54 atoms, 15 k-points) on 16 vCPUs (Intel Xeon), summing to 30 min.", "Together these used 48 vCPU-hours.", "These runs were for 3 cuts of its faces together."]}}